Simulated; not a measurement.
{"formula": "FeSnF4", "space_group": "P-1", "property": "magnetic ordering temperature, exchange couplings and magnons", "method": {"name": "r²SCAN+U (U = 2.5 eV on Fe) fit to collinear orders' energies, with a classical Monte Carlo", "program": "The DFT code and UppASD 6.0.2", "known_error": "On oxides and fluorides with a U it was mostly too low, and came within a quarter of the measured ordering temperature for 7 of 9 in our first test but only 1 of 11 in a second, where it gave 0.1 to 2 times the measured one, and it was far too high for a ferromagnetic iodide."}, "notes": ["The couplings are from the energies of collinear orders, with the relaxed crystal held. 28 runs were made, in cells of up to 24 atoms. The k-meshes have 30 to 72 points.", "The magnons are from linear spin-wave theory without anisotropy.", "The Curie–Weiss temperature is much rougher than an ordering temperature, and can have the wrong sign where couplings compete.", "A coupling's neighbours are the number of such pairs that an atom of its first site has, on average.", "With the same couplings, quantum spins S would have mean-field and Curie–Weiss temperatures (S + 1)/S times as large as these classical ones.", "With a U the couplings and magnons may still be too strong. Classical spins order too low, which can hide that in the temperature.", "An element's sites are numbered as they come in the structure.", "The values leave out spin–orbit coupling.", "The remaining notes are on the crystal's structure and ground state.", "In our tests on five chlorides and bromides, the gap in r²SCAN with a U was up to 1.5 eV too narrow. We have tested no fluoride, whose gap may be several eV too narrow.", "r²SCAN+U can choose the wrong magnetic order, or give one to a crystal that really has none."], "caution": "Some of these results are doubtful; see the notes after them.", "structure": {"cell": {"a": 5.11, "b": 5.433, "c": 6.808, "alpha": 71.26, "beta": 69.96, "gamma": 89.39}, "sites": [["Fe", "1a", 0, 0, 0], ["Fe", "1e", 0.5, 0.5, 0], ["Sn", "2i", 0.2339, 0.7371, 0.5365], ["F", "2i", 0.017, 0.9805, 0.3141], ["F", "2i", 0.1756, 0.4656, 0.3169], ["F", "2i", 0.2311, 0.349, 0.873], ["F", "2i", 0.3699, 0.8368, 0.8727]], "relaxed_in": "r²SCAN+U (U = 2.5 eV on Fe)", "starting_structure": "a calculated one from the Alexandria database"}, "values": {"neel_temperature_K": 27, "mean_field_temperature_K": 47, "curie_weiss_temperature_K": -48, "model_keeps_the_order": true, "magnon_bandwidth_meV": 6.1, "fastest_magnon_speed_km_per_s": 2.5, "slowest_magnon_speed_km_per_s": 1.0, "mean_spins_with_what_they_induce_μB": {"Fe1": 4.0, "Fe2": 4.0}, "chief_couplings": [{"pair": "Fe1–Fe2", "distance_Å": 3.71, "neighbours": 2, "spins": "opposed", "J_meV": -3.25}, {"pair": "Fe1–Fe2", "distance_Å": 3.75, "neighbours": 2, "spins": "opposed", "J_meV": -2.61}, {"pair": "Fe1–Fe2", "distance_Å": 6.05, "neighbours": 2, "spins": "parallel", "J_meV": -0.01}, {"pair": "Fe1–Fe1", "distance_Å": 5.43, "neighbours": 2, "spins": "parallel", "J_meV": -0.07}, {"pair": "Fe1–Fe1", "distance_Å": 6.81, "neighbours": 2, "spins": "opposed", "J_meV": -0.21}, {"pair": "Fe1–Fe1", "distance_Å": 7.22, "neighbours": 2, "spins": "opposed", "J_meV": -0.07}, {"pair": "Fe2–Fe2", "distance_Å": 5.43, "neighbours": 2, "spins": "parallel", "J_meV": -0.03}, {"pair": "Fe2–Fe2", "distance_Å": 6.97, "neighbours": 2, "spins": "opposed", "J_meV": -0.12}, {"pair": "Fe2–Fe2", "distance_Å": 7.41, "neighbours": 2, "spins": "opposed", "J_meV": -0.03}]}, "ground_state": {"method": "r²SCAN+U", "program": "dft", "energy_above_hull_meV_per_atom": 19, "magnetic_order": "antiferromagnetic"}, "notes_on_the_results": {"notes": ["They are fitted to E = −Σ J e·e over pairs of unit vectors, so a positive J favours parallel spins. There are 16 couplings, out to 7.4 Å, which take in those of longer bonds. Of the couplings, 7 are too small to tell from none, and taken as none. The fit has no separate term for one bond within that reach, at 7.42 Å, so its coupling is either missing or taken in by others. The fit misses the energies by 0.01 meV per spin, where those energies span 12 meV per spin.", "All of one atom's couplings add up to: Fe1 +12.1, Fe2 +12.0 meV. In such a sum each counts as positive where it favours this order. In the model, parallel spins lie 12 meV per spin above this order, with the structure held.", "In the model this order is stable against every small turn, so no spiral, canting or other order lies lower."]}, "run_times": {"this_property": ["r²SCAN+U single point, 26 runs (24 atoms, spin-polarised): from 10 s (32 k-points) to 25 s (36 k-points) on 16 vCPUs, summing to 7.4 min.", "r²SCAN+U single point, 2 runs (12 atoms, 72 k-points, spin-polarised): 17 to 29 s each on 4 vCPUs (AMD EPYC).", "UppASD, classical Heisenberg Monte Carlo temperature scan with the model's ground state and spin waves (4 spins and 24 couplings per cell, supercells of some thousands of spins): 21 s on 16 vCPUs (Intel Xeon).", "Together these used 2.1 vCPU-hours."]}}